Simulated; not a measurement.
{"formula": "ScSn3", "space_group": "Cmcm", "property": "surface energy and work function", "of": {"face": "(1 1 0)", "termination": "Sc, with Sn at 0.44 Å beneath it as cut"}, "method": {"name": "r²SCAN on a slab", "program": "dft", "known_error": "In our r²SCAN tests, work functions were 0.2 eV too low on average and up to 0.7 (37 faces of 16 crystals), and five elements' mean surface energies within 21% of measurement; compounds' are untested."}, "notes": ["The surface stress is rough: in our test on one face of a metal, it went from 0.8 to 1.9 N/m with the mesh and the thickness.", "The cut breaks 17.0 Sc–Sn (3.10 to 3.39 Å) and 12.8 Sn–Sn (3.04 to 3.59 Å) bonds per nm², for the two new faces together.", "The slab is bare and stoichiometric. A learned potential (PET-OMat) chose its cut and starting positions, from which r²SCAN relaxed it. A reconstruction may have been missed, and no other thickness was tried.", "The values leave out spin–orbit coupling.", "The remaining notes are on the crystal's structure and ground state.", "r²SCAN puts grey tin, the reference for Sn, about 0.1 eV per atom too far below white tin, the metal (against the real difference in Mehl et al., arXiv:2010.07168). So a metal's formation energy can be about 0.1 eV too high for each Sn atom, as our fit to measured intermetallics also finds, with a wide scatter. That changes its energy above the hull only where elemental Sn is a competing phase."], "structure": {"cell": {"a": 4.289, "b": 21.336, "c": 4.317}, "sites": [["Sc", "4c", 0, 0.0759, 0.25], ["Sn", "4c", 0, 0.4531, 0.25], ["Sn", "4c", 0, 0.6813, 0.25], ["Sn", "4c", 0, 0.8184, 0.25]], "relaxed_in": "r²SCAN", "starting_structure": "a calculated one from the Alexandria database", "slab": {"atoms": 24, "thickness_A": 12.6, "surface_cell": {"a": 4.32, "b": 10.88, "gamma": 90.0}}}, "values": {"surface_energy_J_per_m2": 0.85, "work_function_eV": 3.78, "tensile_surface_stress_averaged_over_directions_N_per_m": 1.0, "outer_atoms_move_out_from_slab_middle_A": {"Sc": -0.42}}, "ground_state": {"method": "r²SCAN", "program": "dft", "energy_above_hull_meV_per_atom": 27, "magnetic_order": "none"}, "notes_on_the_results": {"notes": ["Another cut of this face gives 0.85 J/m²."]}, "run_times": {"this_property": ["The learned potential PET-OMat, first guess at the structure, which DFT may not use (8 atoms): 10 s on 4 vCPUs (AMD EPYC).", "The learned potential PET-OMat, screening and relaxations of candidate slabs, 3 runs (at most 112 atoms): from 25 s (1 face) to 3.8 min (14 faces) on 16 vCPUs (AMD EPYC), summing to 4.9 min.", "r²SCAN relaxation in a fixed cell, 4 runs (cell with vacuum): from 9 s (8 atoms, 81 k-points, 4 steps) to 62 s (24 atoms, 36 k-points, 9 steps) on 16 vCPUs (AMD EPYC), summing to 2.8 min.", "r²SCAN single point (8 atoms, 169 k-points, cell with vacuum): 46 s on 4 vCPUs (Intel Xeon).", "r²SCAN single point, 6 runs: from 14 s (8 atoms, 1,040 k-points) to 49 s (8 atoms, 1,183 k-points) on 16 vCPUs, summing to 3.0 min.", "Together these used 2.9 vCPU-hours.", "These runs were for 4 cuts of its faces together."]}}